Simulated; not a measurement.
{"title": "HF breaking the Ge–Ge dimer bond of (*Ge)₂(*GeH)Ge(OH), on Ge(100)-(2×1), with one H on each dimer atom", "sort": "cleavage of a dimer bond", "process": "chemical etching, by neutral molecules or atoms in a vacuum, with no ions, light or solvent", "equation": "(*Ge)₂(*GeH)Ge(OH) + HF(g) → (*Ge)₂GeF(OH) + *GeH₂", "notation": "A star marks an atom that is bound to the rest of the solid, a dot a dangling bond, and (g) one molecule or atom in the gas.", "surface": "Ge(100)-(2×1), with one H on each dimer atom. On the reacting Ge atom, OH took the place of H.", "molecules": ["HF, hydrogen fluoride"], "series": [{"series": "A molecule breaks one of a surface atom's bonds (the proton's relay: none; the surface: Ge(100)-(2×1), with one H on each dimer atom; the site: 1; the bond: to *GeH (a dimer bond); the atom's end groups: (OH); the atom's bonds to the solid: 3)", "what_changes": "the etchant", "here": "HF"}, {"series": "A molecule breaks one of a surface atom's bonds (the etchant: HF; the proton's relay: none; the surface: Ge(100)-(2×1), with one H on each dimer atom; the site: 1; the atom's end groups: (OH); the atom's bonds to the solid: 3; the kind of bond: one to the solid)", "what_changes": "the bond", "here": "to *GeH (a dimer bond)"}, {"series": "A molecule breaks one of a surface atom's bonds (the etchant: HF; the proton's relay: none; the surface: Ge(100)-(2×1), with one H on each dimer atom; the site: 1; the bond: to *GeH (a dimer bond); the atom's bonds to the solid: 3)", "what_changes": "the atom's end groups", "here": "(OH)"}, {"series": "A molecule breaks one of a surface atom's bonds (the etchant: HF; the proton's relay: none; the atom's end groups: (OH); the atom's bonds to the solid: 3; the kind of bond: one to the solid)", "what_changes": "the surface and its site, and where an atom has unlike bonds the one that breaks", "here": "Ge(100)-(2×1), with one H on each dimer atom; site 1; (*Ge)₂(*GeH)Ge(OH); bond to *GeH (a dimer bond)"}, {"series": "A molecule breaks one of a surface atom's bonds (the etchant: HF; the proton's relay: none; the surface: Ge(100)-(2×1), with one H on each dimer atom; the site: 1; the atom's end groups at first: (OH); the kind of bond: one to the solid; the earlier steps' gas: H₂O)", "what_changes": "the number of earlier steps on that atom, and where an atom has unlike bonds the one that breaks", "here": "0, (*Ge)₂(*GeH)Ge(OH), bond to *GeH (a dimer bond)"}], "method": {"slab": "The slab was cut from the bulk crystal, with 7 atomic layers and an H-capped back. The lowest 2 layers and their H are held. For this record DFT relaxed all but the 32 held atoms of the slab's 81 (Ge₅₆H₂₄O), in a periodic cell of 11.31 by 11.31 Å at 90° (1.28 nm²) that is 25 Å high. The cell's sides and the held atoms' places were set beforehand, with our DFT code, another plane-wave PAW code.", "dft": "Plane-wave PAW DFT in VASP 6.6.1, with a cutoff of 500 eV, a 2×2 mesh of k-points shifted from Γ by 0.5 and 0.5 of a step, Gaussian smearing of 0.01 eV and a dipole correction. Each gas is one molecule in a box, at the same cutoff. The PAW datasets are VASP's F_GW_new, Ge_GW, Ge_d, H_GW and O_GW_new, whose projectors are applied in real space on slabs. Of an element's two, the one with the d shell as valence is for its atoms in the bonds that the search named, those that leave, those bound to N, O or F before the step, and a gas's. Structures were converged on r²SCAN+rVV10's own forces, to 0.045 eV/Å unless a doubt says otherwise, by our optimiser, in which a learned potential only chooses the next point. Each energy is then a single point from a fresh start, with its total moment held at a whole number. Where a closed shell on a slab had orbitals that polarise easily, or a narrow gap, a start with opposed moments was tried too, and a triplet if that won, if the gap was narrow or, in r²SCAN+rVV10, if one atom had filled and empty levels close together. A molecule with a small gap was tried at other total moments. Other methods began from r²SCAN+rVV10's moments, and on a slab kept an open shell's total. The lowest state is given, and that search can miss a lower one. The values in HSE06-D3(BJ), rev-vdW-DF2 and RPBE are such single points on r²SCAN+rVV10's structures, and not those methods' own minima or saddles. RPBE has no dispersion term, so can put a state that dispersion binds, as it does a large adsorbed molecule, far too high. Short launches in RPBE start each run, seed its spins, and print the charges of r²SCAN+rVV10's orbitals, which they then hold still. Their energies and forces, of which VASP can warn, aren't used. HSE06's exact exchange is on VASP's coarser grid (PRECFOCK = Fast), which by an estimate puts about 1% of such cases off by 0.02 to 0.05 eV, or over 10% of a small value.", "search": "Paths were searched with the potential PET-MAD (PET-MAD-S 1.6, learned from r²SCAN without spin), with D3(BJ) added. From 1 choice of reacting atoms it relaxed 112 poses with the bonds half made, tried to climb from 16 of them to saddles, and drove the bonds from 10 other starts, and found 24 paths, repeats included. 2 of the lowest paths were then tried in DFT. The record gives one that runs downhill from the gas if there is one, and otherwise the lowest, preferring those without side reactions. Each saddle has a negative curvature in DFT, and was followed down on both sides. A lower path, or another reaction altogether, may exist. Any barrier between the gas and the path's start wasn't searched for in DFT. Beside those counts, a second search from 40 new starts, with another learned potential, offered DFT one further path. The path that is given came from it. The lowest product was also sought by a second search, from new starts. DFT also relaxed an adsorbed form that an earlier search had met on this surface, for this step or another. That gave the adsorbed complex.", "clusters": "A value “on a cluster” is the slab's in HSE06-D3(BJ), plus the named method's less HSE06-D3(BJ)'s on H15FGe9O, which is cut from each structure around the reacting atoms, with H on its 12 cut bonds. A gas is its own cluster. Those runs are PySCF's, all-electron and scalar-relativistic (X2C), with density fitting and no counterpoise correction. The functionals are in x2c-TZVPPall with added diffuse functions, and the VV10 and rVV10 terms are evaluated on densities that were converged without them. Whatever the cluster leaves out, such as most of a molecule's binding by dispersion, stays the hybrid's. As a test of the cut, the change from r²SCAN+rVV10 to HSE06-D3(BJ) in the barrier differs by 0.02 eV between cluster and slab, or 1% of that value. In six steps of deposition, ωB97M-V's values on a cluster lay a mean 0.07 eV (6%) from its values on the whole slab in our DFT code, mostly binding more, and 0.19 eV (25%) for one adsorption.", "zero_point_terms": "They are harmonic, from the vibrations of 11 atoms at and around the reacting bonds, with all the others held. DFT's are from central differences of 0.03 Å, which soften the turning of an X–H, so that a free H₂'s or HF's reads up to about 200i cm⁻¹. "}, "known_errors": ["Where 17 saddles from the same search were set against experiments, mostly for small molecules on silicon and metals, r²SCAN+rVV10's energy from the gas was off by 0.38 eV on average (70% of their mean size), and too low in 16. Against seven measured activation energies of eliminations from silanes, halodisilanes and germanes in the gas, r²SCAN+rVV10 with zero-point terms was off by 0.18 eV on average (8%), and missed our mark on the changes between like reactions (0.28 eV off, or about 100% of their mean size). On those molecules ωB97M-V (7%) and CCSD(T) (5%) met our marks. The highest step of one atom's removal didn't predict the measured activation energies of eight whole etches of Si and SiO₂, and missed our mark. Three of those, all by halogens or their atoms, had a stage for which no path to a stable product was found, and the other five were off by 0.8 eV on average (about 80%). These checks, and any counts of repeated searches, are from calculations in our DFT code, another code. The quickest 26 of 28 steps that were searched afresh in both codes had the same sort of outcome, though in one a search found only a part of the path. Their r²SCAN+rVV10 barriers and other energies differed by a mean 0.018 eV (under 2%), and by at most 0.05 eV but for two reaction energies (0.13 and 0.28 eV), whose searches probably found different products. The other 2 weren't compared.", "In a random 44 steps with a whole barrier, a harder search from another seed moved that by a mean 0.04 eV (3%), and lowered no highest saddle by over 0.05 eV, but in two it found only a barrier 0.3 or 0.5 eV (5 or 48%) higher. Of eight with a partial or stray path, it lowered one by 1.05 eV (75% of those barriers' mean). Of 11 with no barrier, it gave a saddle in one. ", "Energies are electronic ones, extrapolated to no smearing, with no zero-point, thermal or entropy terms and no spin–orbit coupling. They hold for this slab and coverage, and the slab's size wasn't varied for this case."], "reacting_bonds": {"mechanism_searched": "The reacting Ge atom gains F, and the Ge atom from which it parts gains H.", "site_and_mechanism": "directly", "bonds_to_form": ["Ge49–F82", "Ge52–H83"], "bonds_to_break": ["F82–H83", "Ge49–Ge52"]}, "outcome": "One saddle was found on the path.", "values": [{"quantity": "barrier", "definition": "The energy of the saddle less that of the adsorbed complex. The path itself starts 0.37 eV above the latter, and no barrier between those two was calculated.", "eV": {"r²SCAN+rVV10": 1.53, "HSE06-D3(BJ)": 1.6, "rev-vdW-DF2": 1.38, "RPBE": 1.42, "ωB97M-V on a cluster": 1.64}, "agreement": "The slab's 3 methods with dispersion span 0.22 eV, or 14% of r²SCAN+rVV10's value.", "zero_point_term_to_add_eV": {"r²SCAN+rVV10": -0.08}}, {"quantity": "saddle's energy from the gas", "definition": "The energy of the saddle less that of the reactants apart. It's negative where the saddle lies below the gas's level.", "eV": {"r²SCAN+rVV10": 0.86, "HSE06-D3(BJ)": 1.0, "rev-vdW-DF2": 0.74, "RPBE": 1.11, "ωB97M-V on a cluster": 1.04}, "agreement": "The slab's 3 methods with dispersion agree on the sign, and span 0.26 eV, or 30% of r²SCAN+rVV10's value. RPBE, without dispersion, has the same sign as r²SCAN+rVV10.", "zero_point_term_to_add_eV": {"r²SCAN+rVV10": 0.01}}, {"quantity": "reverse barrier", "definition": "The energy of the saddle less that of the path's end.", "eV": {"r²SCAN+rVV10": 1.51, "HSE06-D3(BJ)": 1.5, "rev-vdW-DF2": 1.29, "RPBE": 1.26, "ωB97M-V on a cluster": 1.7}, "agreement": "The slab's 3 methods with dispersion span 0.22 eV, or 15% of r²SCAN+rVV10's value.", "zero_point_term_to_add_eV": {"r²SCAN+rVV10": 0.0}}, {"quantity": "adsorption energy", "definition": "The energy of the adsorbed complex less that of the reactants apart. It's negative where the gas binds, before it reacts. Only places near the reacting sites were searched.", "eV": {"r²SCAN+rVV10": -0.68, "HSE06-D3(BJ)": -0.6, "rev-vdW-DF2": -0.64, "RPBE": -0.31, "ωB97M-V on a cluster": -0.6}, "agreement": "The slab's 3 methods with dispersion agree on the sign, and span 0.08 eV, or 12% of r²SCAN+rVV10's value. RPBE, without dispersion, has the same sign as r²SCAN+rVV10.", "zero_point_term_to_add_eV": {"r²SCAN+rVV10": 0.09}}, {"quantity": "reaction energy", "definition": "The energy of the path's end less that of the reactants apart. It's negative where the step releases energy. The product is the minimum in which this path ends, and may not be the lowest.", "eV": {"r²SCAN+rVV10": -0.66, "HSE06-D3(BJ)": -0.5, "rev-vdW-DF2": -0.55, "RPBE": -0.15, "ωB97M-V on a cluster": -0.66}, "agreement": "The slab's 3 methods with dispersion agree on the sign, and span 0.16 eV, or 24% of r²SCAN+rVV10's value. RPBE, without dispersion, has the same sign as r²SCAN+rVV10.", "zero_point_term_to_add_eV": {"r²SCAN+rVV10": 0.01}}], "rate_constants": {"about": "log₁₀ of rates in s⁻¹ over one saddle at one site, by harmonic transition-state theory. Each takes its method's energies, and r²SCAN+rVV10's quantum vibrations of the atoms that the zero-point terms cover, with those under 50 cm⁻¹ raised to that. The spread is that of the methods with dispersion. It isn't the whole error, since tunnelling, other paths, anharmonic motion and the other atoms' entropy are left out. None is given where a barrier is too low for the theory, or from a molecule that the method binds by under 3kT. They haven't been checked against measurements, and aren't rates of growth or etching.", "tables": [{"of": "From the gas over the saddle. It's for a free site and an ideal gas at 1 Torr, and holds while adsorbed molecules mostly desorb again. None is given where they would mostly fill the site.", "rates": [{"celsius": 25, "log10_per_second": {"r²SCAN+rVV10": null, "HSE06-D3(BJ)": -13.8, "rev-vdW-DF2": -9.5, "RPBE": -15.7, "ωB97M-V on a cluster": -14.5}}, {"celsius": 250, "log10_per_second": {"r²SCAN+rVV10": -5.3, "HSE06-D3(BJ)": -6.7, "rev-vdW-DF2": -4.2, "RPBE": -7.7, "ωB97M-V on a cluster": -7.1}, "spread_in_decades": 2.9}, {"celsius": 600, "log10_per_second": {"r²SCAN+rVV10": -1.9, "HSE06-D3(BJ)": -2.8, "rev-vdW-DF2": -1.3, "RPBE": -3.4, "ωB97M-V on a cluster": -3.0}, "spread_in_decades": 1.7}]}, {"of": "From the adsorbed complex over the saddle. The molecule can desorb instead, so this doesn't rank gases by how readily they react.", "rates": [{"celsius": 25, "log10_per_second": {"r²SCAN+rVV10": -12.0, "HSE06-D3(BJ)": -13.1, "rev-vdW-DF2": -9.4, "RPBE": -10.0, "ωB97M-V on a cluster": -13.7}, "spread_in_decades": 4.3}, {"celsius": 250, "log10_per_second": {"r²SCAN+rVV10": -1.3, "HSE06-D3(BJ)": -1.9, "rev-vdW-DF2": 0.2, "RPBE": -0.2, "ωB97M-V on a cluster": -2.3}, "spread_in_decades": 2.5}, {"celsius": 600, "log10_per_second": {"r²SCAN+rVV10": 4.4, "HSE06-D3(BJ)": 4.0, "rev-vdW-DF2": 5.3, "RPBE": null, "ωB97M-V on a cluster": 3.8}, "spread_in_decades": 1.5}]}, {"of": "Backwards from the path's end over the saddle.", "rates": [{"celsius": 25, "log10_per_second": {"r²SCAN+rVV10": -13.0, "HSE06-D3(BJ)": -12.8, "rev-vdW-DF2": -9.3, "RPBE": -8.7, "ωB97M-V on a cluster": -16.2}, "spread_in_decades": 6.9}, {"celsius": 250, "log10_per_second": {"r²SCAN+rVV10": -1.9, "HSE06-D3(BJ)": -1.8, "rev-vdW-DF2": 0.2, "RPBE": 0.5, "ωB97M-V on a cluster": -3.7}, "spread_in_decades": 3.9}, {"celsius": 600, "log10_per_second": {"r²SCAN+rVV10": 4.0, "HSE06-D3(BJ)": 4.1, "rev-vdW-DF2": 5.3, "RPBE": 5.4, "ωB97M-V on a cluster": 2.9}, "spread_in_decades": 2.4}]}]}, "notes": ["A separate search over sites and conformers found no product of this equation alone that lies more than 0.05 eV below this path's."], "states": {"about": "All of these are r²SCAN+rVV10's, unless a key names another method. An atom's number is its place in the cell, and a bonded neighbour is any atom within about 1.3 times the sum of the covalent radii, which at a saddle can be a mere contact. Energies count from the surface before the step, with any arriving gas far away. An imaginary wavenumber is from DFT's curvature along a direction that the optimiser's model gave, so its size is roughly a lower limit. Stiff vibrations are the harmonic ones above 1300 cm⁻¹, of the atoms around the reacting bonds alone. A slab's gap and edges are those of the whole thin slab at its k-points, surface states and underside included, so they aren't the material's own. Those points omit Γ, so they can overstate even the slab's gap, and serve only to compare states. Where a molecule has no bound empty level, its LUMO is a state of its box. The dipole is the whole cell's, and is positive where its positive end is on top. Bader's charges are left out where their basins were doubtful, and on a slab with covalent bonds between like atoms, where their signs can mislead. Hirshfeld's are on another scale, and are usually several times smaller. ", "in_order": [{"state": "the surface before the step", "is": "a minimum", "lengths_Å": {"Ge49–Ge52": 2.51}, "stiff_vibrations_per_cm": [2047, 3787], "bonded_neighbours_Å": {"Ge49": "O80 1.80, Ge42 2.44, Ge41 2.46, Ge52 2.51", "Ge52": "H75 1.54, Ge44 2.44, Ge45 2.45, Ge49 2.51"}, "hirshfeld_charges_e": {"Ge49": 0.17, "Ge52": 0.05}, "gap_eV": {"r²SCAN+rVV10": 1.39, "HSE06-D3(BJ)": 1.75}, "band_edges_from_the_vacuum_eV": {"r²SCAN+rVV10": {"highest_filled": -4.93, "lowest_empty": -3.55}, "HSE06-D3(BJ)": {"highest_filled": -5.12, "lowest_empty": -3.37}}, "dipole_e_Å": -0.03}, {"state": "the arriving gas", "is": "a molecule of HF", "lengths_Å": {"F82–H83": 0.92}, "stiff_vibrations_per_cm": [4055], "bonded_neighbours_Å": {"F82": "H83 0.92", "H83": "F82 0.92"}, "hirshfeld_charges_e": {"F82": -0.22, "H83": 0.22}, "homo_lumo_gap_eV": {"r²SCAN+rVV10": 9.72, "HSE06-D3(BJ)": 10.73}}, {"state": "the adsorbed complex", "is": "a minimum off the path, the lowest that was found with the gas whole, which may lie at another site", "energy_eV": -0.68, "lengths_Å": {"F82–H83": 0.97, "H83–O80": 1.56, "H83–Ge49": 2.74}, "stiff_vibrations_per_cm": [2053, 3088, 3785], "bonded_neighbours_Å": {"Ge49": "O80 1.85, Ge42 2.44, Ge41 2.45, Ge52 2.51", "O80": "H81 0.96, Ge49 1.85", "F82": "H83 0.97", "H83": "F82 0.97"}, "hirshfeld_charges_e": {"Ge49": 0.17, "O80": -0.26, "F82": -0.22, "H83": 0.11}, "gap_eV": {"r²SCAN+rVV10": 1.39, "HSE06-D3(BJ)": 1.75}, "dipole_e_Å": -0.03}, {"state": "the path's start", "is": "a minimum", "energy_eV": -0.31, "lengths_Å": {"Ge49–F82": 3.46, "Ge52–H83": 2.7, "F82–H83": 0.94, "Ge49–Ge52": 2.51}}, {"state": "the saddle", "is": "a saddle", "energy_eV": 0.86, "lengths_Å": {"Ge49–F82": 2.34, "Ge52–H83": 2.11, "F82–H83": 0.99, "Ge49–Ge52": 3.35}, "angles_deg": {"H83–F82–Ge49": 83, "Ge52–Ge49–F82": 63, "F82–H83–Ge52": 168, "Ge49–Ge52–H83": 46}, "stiff_vibrations_per_cm": [1967, 2565, 3767], "bonded_neighbours_Å": {"Ge49": "O80 1.79, F82 2.34, Ge41 2.44, Ge42 2.44", "Ge52": "H75 1.56, Ge45 2.44, Ge44 2.45", "F82": "H83 0.99, Ge49 2.34", "H83": "F82 0.99"}, "hirshfeld_charges_e": {"Ge49": 0.28, "Ge52": -0.02, "F82": -0.16, "H83": 0.08}, "gap_eV": {"r²SCAN+rVV10": 1.25, "HSE06-D3(BJ)": 1.63}, "dipole_e_Å": -0.12}, {"state": "the path's end", "is": "a minimum", "energy_eV": -0.66, "lengths_Å": {"Ge49–F82": 1.76, "Ge52–H83": 1.53, "F82–H83": 2.39, "Ge49–Ge52": 4.29}, "stiff_vibrations_per_cm": [2060, 2144, 3773], "bonded_neighbours_Å": {"Ge49": "F82 1.76, O80 1.80, Ge42 2.44, Ge41 2.44", "Ge52": "H83 1.53, H75 1.54, Ge45 2.44, Ge44 2.44", "F82": "Ge49 1.76", "H83": "Ge52 1.53"}, "hirshfeld_charges_e": {"Ge49": 0.32, "Ge52": 0.11, "F82": -0.25, "H83": -0.05}, "gap_eV": {"r²SCAN+rVV10": 1.46, "HSE06-D3(BJ)": 1.83}, "dipole_e_Å": -0.11}]}, "structures": {"about": "Positions in Å of the reacting groups and the atoms that hold them, with the vacuum along +z. The minima and saddles are r²SCAN+rVV10's. The slab is periodic in its plane, so two bonded atoms may be printed a cell apart.", "the path's start": "Ge41 4.31 4.16 14.04; Ge42 7.16 7.01 14.02; Ge44 6.98 1.48 14.02; Ge45 9.84 4.33 14.02; Ge49 6.20 5.14 15.27; Ge52 7.96 3.35 15.24; H75 8.32 2.98 16.72; O80 5.86 5.69 16.94; F82 5.94 2.98 17.96; H83 6.82 2.91 17.65", "the saddle": "Ge41 4.23 4.09 13.97; Ge42 7.23 7.08 13.96; Ge44 7.05 1.52 14.07; Ge45 9.79 4.27 14.07; Ge49 5.70 5.62 15.18; Ge52 8.06 3.25 15.47; H75 8.90 2.44 16.51; O80 4.78 6.82 16.13; F82 5.91 4.56 17.27; H83 6.66 4.09 16.81", "the path's end": "Ge41 4.25 4.14 14.01; Ge42 7.18 7.06 14.00; Ge44 7.02 1.46 14.03; Ge45 9.86 4.29 14.03; Ge49 5.58 5.75 15.29; Ge52 8.60 2.71 15.40; H75 9.64 1.68 15.88; O80 4.51 7.00 16.00; F82 6.23 4.99 16.74; H83 7.97 3.36 16.62"}, "run_times": ["relaxations with the learned potential PET-MAD and D3(BJ) (81 atoms): 99 s on 8 vCPUs (AMD EPYC).", "search for the step's paths with the learned potential PET-MAD and D3(BJ) (83 atoms): 1,611 s on 16 vCPUs (AMD EPYC).", "starts for a second search with the learned potential PET-MAD and D3(BJ) (83 atoms): 284 s on 8 vCPUs (AMD EPYC).", "searches for saddles and their ends with a learned potential, and not DFT (83 atoms): 46 s on one shared H100.", "single points on a second search's paths with the learned potential PET-MAD and D3(BJ) (83 atoms): 48 s on 4 vCPUs (AMD EPYC).", "search for the lowest product with the learned potential PET-MAD and D3(BJ) (83 atoms): 200 s on 16 vCPUs (AMD EPYC).", "first guesses at the step's saddles with the learned potential PET-MAD and D3(BJ) (83 atoms): 350 s on 16 vCPUs (AMD EPYC).", "relaxations with a learned potential, and not DFT (83 atoms): 40 s on one shared H100.", "checks of the proposed structures with the learned potential PET-MAD and D3(BJ) (83 atoms): 28 s on 8 vCPUs (AMD EPYC).", "single points of a molecule or a capped cluster in HSE06-D3(BJ), ωB97M-V, r²SCAN+rVV10, in a triple-zeta basis, in PySCF (24 atoms): 375 s on 16 vCPUs (AMD EPYC).", "single points of a molecule or a capped cluster in HSE06-D3(BJ), ωB97M-V, r²SCAN+rVV10, in a triple-zeta basis, in PySCF (2 atoms): 10 s on 8 vCPUs (AMD EPYC).", "single points of a molecule or a capped cluster in HSE06-D3(BJ), ωB97M-V, r²SCAN+rVV10, in a triple-zeta basis, in PySCF, 3 runs (26 atoms): 222 to 323 s each on 32 vCPUs (AMD EPYC, Intel Xeon)."]}